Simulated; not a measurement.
{"material": "amorphous Si₆₃N₂₂H₁₅ at 2.048 g/cm³", "family": "covalent amorphous films", "design": {"base": "Si", "second": "N", "second_percent": 22, "third": "H", "third_percent": 15, "fourth": null, "fourth_percent": 0, "packing": 83}, "nominal_atomic_percent": {"H": 15.0, "N": 22.0, "Si": 63.0}, "method": "One cell of this glass, which learned potentials quenched from the melt and DFT then relaxed. One cell's values scatter about the glass's. Springs hindered gas molecules from forming while it was hot, and where there is Si they also hinder any O from bonding to C or H. The density is an input. So fast a quench leaves far more dangling bonds than a real film has, and the composition may really crystallise or unmix. VASP then calculated the cells in r²SCAN+rVV10 at one k-point, without spin. A cell counts as relaxed if no force is over 0.15 eV/Å. A learned potential proposes how the ions follow a strain or a field, and directions in which it slides are pinned. That can leave one cell's modulus a fifth too high. The moduli are Voigt's averages, an upper bound. Neighbours are counted within 0.4 Å of the sum of their covalent radii but not across four-membered rings, and their means are over the atoms other than hydrogen. The mean bond length averages each kind of bond's median, and leaves out bonds to hydrogen. The formation energy is from the elements' crystals and molecules, whose runs had their own cutoff and k-meshes, with no correction. The electrons' responses are plain r²SCAN's. The spectrum is of independent electrons on a finer mesh, with the empty bands raised by HSE06's shift. The index is at 633 nm, from ε∞ in a finite field, with that spectrum's dispersion. A defect's absorption can pull a cell's index below √ε∞.", "check_against_measurements": {"summary": "Against measurements on deposited films, at their measured densities, this method's mean error, and its root-mean-square error in a change, were: Young's modulus 15% high and 31% (9 cases, and 4 with no value); index 31% high and 76% (10 cases, and 7 with no value); dielectric constant κ 4% low and 23% (13 cases, and 1 with no value). Over amorphous materials of all sorts, they were 1% high and 2% for 50 bond lengths, and 1% high and 13% for 53 coordination numbers. The index did no better than predicting no change. No formation energy or thermal conductivity was compared.", "properties": {"Young's modulus": {"bar": "missed, with an error in a change of 31%, against a bar of 22% and 143% for predicting no change", "least_change_taken_as_resolved": "37%"}, "dielectric constant κ": {"bar": "missed, with an error in a change of 23%, against a bar of 15% and 40% for predicting no change", "least_change_taken_as_resolved": "27%"}, "mean bond length": {"bar": "missed, with an error in a change of 2.7% among films, against a bar of 2% and 22% for predicting no change", "least_change_taken_as_resolved": "4%"}, "mean coordination number": {"bar": "missed, with an error in a change of 13% (15% among films), against a bar of 10% and 69% for predicting no change", "least_change_taken_as_resolved": "17%"}}, "failed": {"refractive index": "an error in a change of 76%, against a bar of 3.5% and 18% for predicting no change"}}, "atoms_in_the_cell": {"H": 17, "N": 25, "Si": 71}, "density_g_per_cm3": 2.048, "youngs_modulus_gpa": 87.839, "mean_coordination": 3.688, "mean_bond_length_angstrom": 2.119, "formation_energy_ev_per_atom": -0.207, "pressure_gpa": -3.312, "bulk_modulus_gpa": 49.891, "shear_modulus_gpa": 36.4, "hse06_gap_between_levels_at_gamma_ev": 0.685, "failures": ["It gave no response to a field. Its ε∞ was very uneven or far too large, as a level in the gap can make it, and is left out."], "structure_from_the_learned_potential": {"cubic_cell_side_angstrom": 12.417, "positions_angstrom": {"H": [[11.087, 8.565, 2.605], [7.652, 0.688, 3.566], [11.761, 3.851, 1.654], [0.05, 10.567, 3.287], [7.731, 7.874, 6.164], [6.548, 7.263, 2.972], [11.132, 10.424, 0.706], [11.334, 1.637, 8.281], [9.094, 9.077, 5.165], [10.084, 0.517, 1.746], [11.445, 9.147, 4.721], [7.46, 9.234, 10.86], [7.869, 6.694, 0.199], [10.721, 2.801, 4.779], [7.256, 11.224, 11.898], [5.778, 7.641, 10.423], [7.279, 9.815, 2.434]], "N": [[11.521, 6.445, 1.198], [8.009, 4.821, 10.801], [5.892, 7.886, 3.432], [6.002, 2.807, 3.62], [6.252, 4.493, 6.083], [2.087, 7.22, 6.308], [2.042, 9.389, 4.537], [9.384, 4.692, 1.037], [7.751, 6.861, 6.181], [10.548, 6.967, 5.857], [7.689, 2.092, 5.747], [10.68, 5.149, 3.622], [5.058, 10.479, 3.829], [9.053, 4.485, 5.832], [4.918, 7.086, 6.125], [0.333, 7.021, 3.918], [6.514, 6.019, 8.454], [3.862, 7.23, 8.741], [6.889, 3.566, 0.911], [3.322, 9.429, 7.199], [8.666, 3.131, 3.257], [7.722, 3.517, 8.226], [9.396, 5.679, 8.293], [3.112, 6.927, 3.779], [4.969, 5.331, 3.87]], "Si": [[5.615, 0.049, 7.508], [7.915, 0.718, 6.853], [2.783, 0.501, 11.056], [4.787, 6.963, 4.34], [1.627, 4.047, 10.96], [11.326, 8.629, 10.673], [1.506, 10.294, 3.095], [2.95, 3.368, 5.115], [7.912, 5.057, 9.036], [0.879, 6.645, 7.372], [3.226, 5.167, 3.584], [1.687, 2.121, 1.834], [6.742, 1.627, 10.606], [3.616, 7.726, 7.094], [12.29, 5.454, 10.325], [8.865, 5.708, 12.1], [4.672, 12.074, 3.635], [3.151, 7.859, 12.32], [6.271, 10.072, 11.177], [6.72, 3.774, 11.548], [1.505, 1.668, 4.103], [11.948, 11.654, 10.44], [2.583, 12.324, 2.53], [10.546, 2.38, 9.315], [5.204, 11.182, 9.38], [5.548, 0.546, 1.496], [11.614, 6.029, 4.802], [12.399, 4.635, 6.754], [3.756, 11.77, 0.489], [12.268, 0.738, 5.614], [3.091, 5.367, 12.326], [7.409, 0.341, 0.021], [10.04, 12.123, 6.057], [5.558, 2.875, 1.904], [8.528, 3.296, 1.523], [3.294, 3.377, 9.338], [12.198, 7.635, 2.279], [5.304, 3.927, 4.748], [10.07, 10.404, 9.66], [1.072, 1.998, 11.991], [10.834, 10.378, 7.429], [4.784, 9.553, 0.542], [1.824, 7.658, 4.615], [10.859, 4.681, 8.622], [12.285, 10.105, 12.213], [9.228, 6.062, 6.549], [5.863, 9.479, 2.785], [6.278, 6.138, 6.714], [9.775, 3.868, 4.378], [3.359, 3.838, 1.676], [1.597, 11.934, 9.179], [2.545, 10.329, 5.931], [4.625, 1.225, 9.625], [10.439, 8.754, 5.719], [1.85, 0.953, 7.216], [4.69, 4.719, 10.783], [0.533, 11.237, 6.734], [2.831, 8.136, 9.94], [3.185, 10.16, 8.821], [10.989, 6.622, 11.899], [8.272, 1.96, 8.845], [0.643, 7.501, 9.486], [10.867, 5.013, 1.885], [9.53, 1.263, 0.575], [11.294, 1.348, 11.313], [5.269, 6.55, 9.526], [7.508, 2.073, 4.034], [3.788, 12.4, 5.925], [1.396, 8.922, 1.165], [2.025, 3.365, 7.266], [7.682, 3.622, 6.508]]}}, "structure_relaxed_by_dft": {"cubic_cell_side_angstrom": 12.417, "positions_angstrom": {"H": [[11.021, 8.543, 2.649], [7.622, 0.678, 3.554], [11.764, 3.836, 1.626], [0.056, 10.601, 3.257], [7.751, 7.877, 6.05], [6.595, 7.246, 2.998], [11.065, 10.395, 0.676], [11.337, 1.628, 8.259], [9.083, 9.065, 5.16], [10.168, 0.617, 1.77], [11.43, 9.168, 4.723], [7.543, 9.248, 11.034], [7.82, 6.69, 0.213], [10.706, 2.789, 4.827], [7.674, 11.24, 12.024], [5.794, 7.813, 10.371], [7.25, 9.851, 2.393]], "N": [[11.514, 6.448, 1.208], [8.017, 4.824, 10.822], [5.921, 7.875, 3.429], [5.993, 2.804, 3.624], [6.249, 4.512, 6.086], [2.082, 7.258, 6.319], [2.036, 9.436, 4.555], [9.375, 4.721, 1.069], [7.759, 6.876, 6.216], [10.551, 6.97, 5.848], [7.655, 2.079, 5.776], [10.69, 5.127, 3.628], [4.992, 10.438, 3.785], [9.04, 4.49, 5.839], [4.911, 7.099, 6.124], [0.333, 7.036, 3.917], [6.509, 6.022, 8.464], [3.866, 7.244, 8.758], [6.888, 3.589, 0.934], [3.334, 9.458, 7.221], [8.65, 3.131, 3.282], [7.703, 3.535, 8.246], [9.396, 5.686, 8.303], [3.112, 6.947, 3.785], [4.962, 5.34, 3.869]], "Si": [[5.576, 0.032, 7.643], [7.91, 0.69, 6.899], [2.845, 0.494, 10.975], [4.794, 6.976, 4.329], [1.632, 4.027, 10.948], [11.303, 8.618, 10.659], [1.519, 10.327, 3.089], [2.922, 3.37, 5.108], [7.92, 5.062, 9.059], [0.852, 6.725, 7.371], [3.224, 5.183, 3.578], [1.697, 2.078, 1.796], [6.767, 1.597, 10.644], [3.622, 7.759, 7.102], [12.285, 5.436, 10.325], [8.849, 5.726, 12.132], [4.683, 12.057, 3.582], [3.061, 7.832, 12.357], [6.07, 9.463, 10.928], [6.733, 3.756, 11.566], [1.46, 1.694, 4.102], [11.901, 11.682, 10.436], [2.629, 12.324, 2.461], [10.544, 2.379, 9.294], [5.211, 11.111, 9.551], [5.629, 0.504, 1.458], [11.623, 6.025, 4.797], [12.405, 4.687, 6.758], [3.846, 11.705, 0.39], [12.302, 0.71, 5.627], [3.05, 5.366, 12.346], [7.521, 0.251, 0.009], [9.947, 12.032, 5.836], [5.56, 2.844, 1.894], [8.534, 3.309, 1.541], [3.356, 3.474, 9.336], [12.159, 7.66, 2.29], [5.305, 3.94, 4.748], [10.06, 10.391, 9.627], [1.08, 1.969, 11.941], [10.785, 10.395, 7.407], [4.771, 9.441, 0.507], [1.825, 7.693, 4.613], [10.854, 4.669, 8.618], [12.236, 10.109, 12.197], [9.235, 6.068, 6.558], [5.85, 9.46, 2.749], [6.277, 6.161, 6.713], [9.77, 3.851, 4.399], [3.352, 3.816, 1.679], [1.561, 11.924, 9.146], [2.579, 10.383, 5.947], [4.64, 1.346, 9.579], [10.43, 8.758, 5.725], [1.88, 1.013, 7.162], [4.714, 4.784, 10.857], [0.533, 11.223, 6.805], [2.794, 8.151, 9.949], [3.194, 10.181, 8.86], [10.988, 6.628, 11.905], [8.261, 1.971, 8.87], [0.623, 7.503, 9.506], [10.878, 5.004, 1.889], [9.544, 1.326, 0.608], [11.275, 1.392, 11.319], [5.257, 6.534, 9.51], [7.494, 2.058, 4.057], [3.834, 0.016, 5.931], [1.341, 8.956, 1.172], [2.028, 3.415, 7.279], [7.67, 3.618, 6.523]]}}, "run_times": ["melt and quenches on learned NEPs in LAMMPS, and an anneal on PET-MAD-S 1.6, 6 runs (113 to 114 atoms): 2,603 to 6,301 s each on 4 vCPUs (AMD EPYC, Intel Xeon).", "r²SCAN+rVV10 relaxation in VASP, 6 runs (113 to 114 atoms): 687 to 2,505 s each on 16 vCPUs (AMD EPYC).", "r²SCAN response to a field in VASP, 4 runs (113 to 114 atoms): 2,425 to 3,108 s each on 16 vCPUs (AMD EPYC).", "r²SCAN+rVV10 force constants in VASP, 3 runs (113 to 114 atoms): 1,004 to 1,307 s each on 16 vCPUs (AMD EPYC).", "r²SCAN+rVV10 elastic constants in VASP, 6 runs (113 to 114 atoms): 1,126 to 2,135 s each on 16 vCPUs (AMD EPYC, Intel Xeon).", "HSE06 levels in VASP, 4 runs (113 to 114 atoms): 142 to 451 s each on 16 vCPUs (AMD EPYC).", "r²SCAN optical spectrum in VASP, 4 runs (113 to 114 atoms): 458 to 951 s each on 16 vCPUs (AMD EPYC, Intel Xeon).", "r²SCAN+rVV10 force constants in VASP, with no result: 951 s on 16 vCPUs (AMD EPYC)."]}